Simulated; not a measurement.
{"formula": "C7H3Cl2NO4", "space_group": "P-1", "property": "band gap", "method": {"name": "HSE06, without phonons or spin–orbit coupling, but for the values that name the coupling", "program": "dft", "known_error": ""}, "notes": ["HSE06's band edges were sought on its k-mesh, at points where the ground state's bands lie at or near their edges, and where its own levels pointed to a narrower gap. So a place that symmetry doesn't fix is usually taken from those bands, and is only rough.", "Coordinates of k are in the reciprocal axes of the conventional cell."], "structure": {"cell": {"a": 4.53, "b": 7.388, "c": 12.889, "alpha": 95.92, "beta": 95.94, "gamma": 99.59}, "sites": [["C", "2i", 0.0297, 0.3358, 0.3829], ["C", "2i", 0.0469, 0.1925, 0.2932], ["C", "2i", 0.0687, 0.1316, 0.7815], ["C", "2i", 0.1001, 0.989, 0.7065], ["C", "2i", 0.117, 0.9088, 0.1416], ["C", "2i", 0.2249, 0.2251, 0.213], ["C", "2i", 0.2658, 0.0872, 0.1375], ["H", "2i", 0.1856, 0.2713, 0.7797], ["H", "2i", 0.2194, 0.5039, 0.5608], ["H", "2i", 0.4079, 0.1209, 0.0772], ["O", "2i", 0.2108, 0.5898, 0.6267], ["O", "2i", 0.2221, 0.364, 0.4594], ["O", "2i", 0.2983, 0.5398, 0.2599], ["O", "2i", 0.4337, 0.5647, 0.8544], ["N", "2i", 0.3744, 0.4138, 0.2056], ["Cl", "2i", 0.1669, 0.7339, 0.049], ["Cl", "2i", 0.3222, 0.0412, 0.609]], "relaxed_in": "r²SCAN+rVV10", "starting_structure": "a measured one from the Crystallography Open Database"}, "values": {"band_gap_eV": 3.36, "gap_type": "indirect, but nearly direct", "valence_top_at": "near k = (−0.5, 0.24, 0.61)", "conduction_bottom_at": "zone-boundary point k = (0.5, 0, −0.5)", "least_direct_gap_eV": 3.38, "least_direct_gap_at": "zone-boundary point k = (0.5, 0, −0.5)", "band_gap_with_spin_orbit_eV": 3.36}, "ground_state": {"method": "r²SCAN+rVV10", "program": "dft", "energy_above_hull_meV_per_atom": 394, "band_gap_eV": 2.47, "magnetic_order": "none"}, "notes_on_the_results": {"notes": ["At their nearest, the two edges' k-points lie 0.22 Å⁻¹ apart.", "Spin–orbit coupling doesn't change the gap in r²SCAN on this structure, and so is taken not to change HSE06's.", "The remaining notes are on the crystal's structure and ground state.", "Its volume ends 7% smaller than in the measured structure from which it began. The calculation leaves out thermal and zero-point expansion."]}, "run_times": {"this_property": ["HSE06 single point with band energies (34 atoms, 24 k-points, bands at 5 k-points): 34 s on 16 vCPUs (AMD EPYC).", "r²SCAN single point, 2 runs (34 atoms): 8 s (24 k-points) and 23 s (112 k-points) on 16 vCPUs (AMD EPYC).", "r²SCAN single point with band energies, 3 runs (34 atoms, 24 k-points): from 7 s (bands at 30 k-points) to 13 s (bands at 97 k-points) on 16 vCPUs (AMD EPYC), summing to 31 s.", "r²SCAN+SOC single point with band energies (34 atoms, 24 k-points, with a search for the band edges over many further k-points): 27 s on 16 vCPUs (AMD EPYC).", "Together these used 33 vCPU-minutes.", "Of these, the runs added for a study of the band edges with spin–orbit coupling (methods run: r²SCAN, r²SCAN+SOC) used 24 vCPU-minutes.", "A calculation may also rest on runs that weren't added for it."]}}